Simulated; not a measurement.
{"formula": "C7H5N3S2", "space_group": "P2_1/c", "property": "spin–orbit splittings at the band edges", "method": {"name": "r²SCAN with spin–orbit coupling", "program": "dft", "known_error": "In our tests on 11 semiconductors with no atom heavier than tellurium, r²SCAN's split-off energies were typically 5% under the measured ones (in Carrier and Wei, arXiv:cond-mat/0403409), while its gaps are usually too narrow, and its spin splittings have had only one test against measurement (Sakano et al., arXiv:1205.3005)."}, "notes": ["The bands, and so the gap, were made self-consistent with spin–orbit coupling, with no atom moved.", "The crystal has an inversion, which with time reversal keeps every level twofold, so no band's spins are split.", "Coordinates of k are in the reciprocal axes of the conventional cell.", "The remaining notes are on the crystal's structure and ground state.", "In a crystal of molecules, the gap in r²SCAN+rVV10 was typically 35 to 45% narrower than by G₀W₀ in our tests."], "values": {"r²SCAN_gap_without_the_coupling_eV": 2.13, "r²SCAN_gap_with_the_coupling_eV": 2.13, "valence_top_at": "near k = (0.42, 0, −0.08)", "conduction_bottom_at": "near k = (0.33, 0, 0.37)", "valence_spin_splitting_meV": 0, "valence_spin_splitting_coefficient_α_eV_Å": 0, "conduction_spin_splitting_meV": 0, "conduction_spin_splitting_coefficient_α_eV_Å": 0}, "structure": {"cell": {"a": 7.758, "b": 15.943, "c": 6.576, "beta": 103.95}, "sites": [["C", "4e", 0.0189, 0.2384, 0.1307], ["C", "4e", 0.0727, 0.0931, 0.2099], ["C", "4e", 0.1016, 0.5874, 0.2666], ["C", "4e", 0.1334, 0.1706, 0.1574], ["C", "4e", 0.1874, 0.0198, 0.238], ["C", "4e", 0.2058, 0.6589, 0.2972], ["C", "4e", 0.4238, 0.5857, 0.763], ["H", "4e", 0.062, 0.2001, 0.5919], ["H", "4e", 0.1532, 0.5283, 0.2255], ["H", "4e", 0.2379, 0.6743, 0.8303], ["H", "4e", 0.2669, 0.179, 0.137], ["H", "4e", 0.3415, 0.6579, 0.2802], ["N", "4e", 0.1377, 0.5539, 0.7869], ["N", "4e", 0.1476, 0.7332, 0.3482], ["N", "4e", 0.2677, 0.6104, 0.8012], ["S", "4e", 0.401, 0.1456, 0.7325], ["S", "4e", 0.4037, 0.0213, 0.2036]], "relaxed_in": "r²SCAN+rVV10", "starting_structure": "a measured one from the Crystallography Open Database"}, "ground_state": {"method": "r²SCAN+rVV10", "program": "dft", "energy_above_hull_meV_per_atom": 249, "magnetic_order": "none"}, "notes_on_the_results": {"notes": ["Without the coupling, neither edge is a threefold level that lies clear of the other bands, so no split-off energy is given."]}, "run_times": {"this_property": ["r²SCAN single point, 2 runs (68 atoms): 16 s (12 k-points) and 30 s (60 k-points) on 16 vCPUs (Intel Xeon).", "r²SCAN single point with band energies, 3 runs (68 atoms, 12 k-points): from 11 s (bands at 25 k-points) to 53 s (bands at 47 k-points) on 16 vCPUs, summing to 99 s.", "r²SCAN+SOC single point with band energies (68 atoms, 12 k-points, with a search for the band edges over many further k-points): 19 s on 16 vCPUs (AMD EPYC).", "Together these used 44 vCPU-minutes."]}}